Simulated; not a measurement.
{"material": "ZnO with Li on 8.33% of the cation sites and In on 8.33% of the cation sites, stress-free", "series": ["ZnO with 4 Li on cation sites and 4 X on cation sites, in a cell of 48 formula units, stress-free: the element X changes", "ZnO with n Li on cation sites and n In on cation sites, in a cell of 48 formula units, stress-free: the number n changes"], "method": "Plane-wave PAW DFT in our DFT code, with static nuclei, in a neutral periodic cell of 48 formula units, Zn40Li4In4O48. Structures were searched with the learned potential PET-MAD, which also proposed the steps, and relaxed on r²SCAN+rVV10's forces at the k-point (¼, ¼, ¼). Values in r²SCAN, PBEsol and LDA are each relaxed again in that functional, on its own lattice, and HSE06's are single points on the r²SCAN+rVV10 structures. Energies, gaps and charges are taken on four k-points that include Γ, after a search for lower electronic states, which also tries spin in the main method, and in the others if the gap is narrow. A gap is between the last filled and the first empty level there, a defect's included. The smooth cutoff is centred at 570 eV, or 510 eV in HSE06. The cell's size and c/a are free, and it keeps its hexagonal shape. The cations are in one fixed quasi-random arrangement. Coordinations are Hoppe's effective ones, with their weighted bond lengths. The dopants' and vacancies' sites aren't searched again in the reversed state, so it can differ in energy. Uniform reversal is a climbing elastic band on which the columns of atoms along c are held in step. The atoms are otherwise free. A barrier is its top over the starting state. That top wasn't tested for a second unstable direction, so a lower way may lie beside it. The polarisation is half the charge that a reversal moves along c, by Berry phases. Those phases, and the images' and the reversed state's energies, are at (¼, ¼, ¼). The steepest slope is the field along c at which the band's own path would run downhill throughout. Nothing is relaxed in a field, so it only estimates the intrinsic coercive field. Real films switch by nuclei and moving walls, at lower fields. The free path holds no atoms, and its barrier depends on the cell's size. It was searched with PET-MAD, on which its way between the saddles rests. The other methods have only the saddle that is highest in the main one.", "known_errors": ["The checks against measurements give mean differences, for r²SCAN+rVV10 unless another method is named. Our marks were set beforehand. A value's is in brackets, and changes between compositions or stresses have to be within 50% of their size, with 80% going the right way.", "The polarisation, against the remanent one of AlScN, AlBN, AlYN, AlGdN, GaScN and ZnMgO films: 7% off on 15 values (mark 10%); the changes are 37% off; 6 of 6 go the right way. This met our marks.", "The steepest slope of a uniform reversal's energy against its polarisation, in stress-free cells, against alloy films' coercive fields: 4.0 times as large on 9 values (mark 50%). This missed our marks. In clamped AlScN it's 6 times. Films switch by nuclei and moving walls.", "That slope's relative changes, against those of coercive fields: the changes are 39% off; 12 of 14 go the right way. This met our marks.", "Barriers have no measured values. Other dopants weren't checked, nor the effects of vacancies.", "VASP's r²SCAN+rVV10 differs by 1% on 6 barriers (of 228 meV per formula unit on average).", "In undoped crystals, on 24 barriers (of 409 meV per formula unit on average), the differences from the RPA are 3% for r²SCAN+rVV10, 4% for r²SCAN, 8% for PBEsol, 4% for LDA and 2% for HSE06.", "The free path is searched twice, the second time harder, and the lower sound one is kept. ", "Our DFT code warns that the Berry phases' mesh is coarse, but 2×2×4 k-points changed 7 polarisations by 0.2% at most.", "Another quasi-random arrangement of the dopants changed 12 uniform barriers by 4% on average, and 19 meV per formula unit at most."], "starting_state": {"r²SCAN+rVV10": {"a_A": 3.257, "c_A": 5.167, "c_over_a": 1.586, "mean_u": 0.3867, "least_and_most_buckling_of_a_column_A": [0.3, 0.64], "volume_per_cation_site_A3": 23.74, "by_element": {"Zn": {"coordination": 3.9, "bond_A": 1.966, "bader_charge_e": 1.28}, "Li": {"coordination": 3.8, "bond_A": 1.967, "bader_charge_e": 0.89}, "In": {"coordination": 4.1, "bond_A": 2.068, "bader_charge_e": 1.84}, "O": {"coordination": 4.0, "bond_A": 1.977, "bader_charge_e": -1.3}}}, "gap_eV": {"r²SCAN+rVV10": 0.91, "HSE06": 2.12}}, "uniform_reversal": {"by the layered hexagonal structure": {"motion": "Each buckled layer flattens, and buckles the other way.", "barrier_meV_per_formula_unit": {"r²SCAN+rVV10": 64.2, "r²SCAN": 74.0, "PBEsol": 78.7, "LDA": 78.6, "HSE06": 83.5}, "polarisation_uC_per_cm2": {"r²SCAN+rVV10": 79.0, "r²SCAN": 78.7, "PBEsol": 79.9, "LDA": 82.1}, "steepest_slope_as_a_field_there_and_back_MV_per_cm": {"r²SCAN+rVV10": [11.1, 10.1], "r²SCAN": [12.6, 11.6], "PBEsol": [13.2, 11.9], "LDA": [13.2, 12.0]}, "reversed_state's_energy_meV_per_formula_unit": {"r²SCAN+rVV10": 0.0, "r²SCAN": 0.4, "PBEsol": 0.8, "LDA": 0.2}, "r²SCAN+rVV10": {"anions'_mean_travel_against_the_cations_A": 1.169, "effective_charge_of_an_anion_over_that_travel_e": -2.0, "images": {"charge_switched_uC_per_cm2": [0.0, 6.2, 13.7, 23.3, 35.7, 52.9, 75.6, 100.2, 119.1, 132.9, 143.3, 151.5, 158.0], "energy_meV_per_formula_unit": [0.0, 4.4, 16.0, 31.3, 47.1, 59.8, 64.5, 60.0, 47.0, 30.7, 15.3, 4.2, 0.0], "largest_force_left_eV_per_A": 0.02}}, "top": {"r²SCAN+rVV10": {"a_A": 3.433, "c_A": 4.472, "c_over_a": 1.302, "mean_u": 0.4957, "least_and_most_buckling_of_a_column_A": [-0.07, 0.04], "volume_per_cation_site_A3": 22.83, "by_element": {"Zn": {"coordination": 4.3, "bond_A": 2.02, "bader_charge_e": 1.3}, "Li": {"coordination": 4.1, "bond_A": 2.043, "bader_charge_e": 0.9}, "In": {"coordination": 4.8, "bond_A": 2.094, "bader_charge_e": 1.88}, "O": {"coordination": 4.3, "bond_A": 2.03, "bader_charge_e": -1.32}}}, "gap_eV": {"r²SCAN+rVV10": 1.01, "HSE06": 2.2}}}}, "lowest_free_path_found": {"search": "PET-MAD relaxed 10 paths, towards 1 reversed state. The one that was kept, by its r²SCAN+rVV10 top, began as the route by the layered hexagonal structure, taken by single columns. It has 13 high summits in PET-MAD, of which r²SCAN+rVV10 refined 1.", "barrier_meV_per_formula_unit": {"r²SCAN+rVV10": 52.9, "r²SCAN": 48.2, "PBEsol": 46.7, "LDA": 53.1, "HSE06": 42.1}, "r²SCAN+rVV10": {"barrier_eV_per_cell": 2.54, "barrier_over_the_lowest_uniform_one": 0.82, "columns_at_the_top": {"under a fifth of the way": 9, "on their way": 2, "over four fifths of the way": 13}}, "top": {"r²SCAN+rVV10": {"a_A": 3.279, "c_A": 5.195, "c_over_a": 1.584, "mean_u": 0.5199, "least_and_most_buckling_of_a_column_A": [-0.66, 0.63], "volume_per_cation_site_A3": 24.19, "by_element": {"Zn": {"coordination": 3.9, "bond_A": 1.963, "bader_charge_e": 1.29}, "Li": {"coordination": 3.7, "bond_A": 1.955, "bader_charge_e": 0.89}, "In": {"coordination": 4.2, "bond_A": 2.067, "bader_charge_e": 1.85}, "O": {"coordination": 3.9, "bond_A": 1.974, "bader_charge_e": -1.3}}}, "gap_eV": {"r²SCAN+rVV10": 0.98, "HSE06": 2.21}}}, "changes": {"from": "ZnO, stress-free", "the barrier to uniform reversal by the layered hexagonal structure, in meV per formula unit": {"r²SCAN+rVV10": -43.4, "r²SCAN": -44.8, "PBEsol": -43.0, "LDA": -45.8, "HSE06": -47.7, "methods_agree_on_the_sign": "yes"}, "the barrier on the lowest free path found, in meV per formula unit": {"r²SCAN+rVV10": -14.0, "r²SCAN": -13.7, "PBEsol": -13.1, "LDA": -14.1, "HSE06": -13.6, "methods_agree_on_the_sign": "yes"}, "the polarisation that reverses by the layered hexagonal structure, in μC/cm²": {"r²SCAN+rVV10": -6.4, "r²SCAN": -6.2, "PBEsol": -5.7, "LDA": -6.2, "methods_agree_on_the_sign": "yes"}}, "r²SCAN+rVV10_structure_at_the_top_by_the_layered_hexagonal_structure": {"cell_A": [[10.3, 0.0, 0.0], [0.0, 11.894, 0.0], [0.0, 0.0, 8.943]], "fractional_positions": {"Zn": "0.0019 0.9974 0.9710; 0.1689 0.2452 0.9720; 0.0035 0.1622 0.2226; 0.1661 0.4104 0.2155; 0.9992 0.9975 0.4746; 0.1666 0.2435 0.4744; 0.0016 0.1643 0.7234; 0.1656 0.4119 0.7326; 0.0034 0.5025 0.9651; 0.1659 0.7553 0.9548; 0.0014 0.6701 0.2226; 0.1690 0.9243 0.2313; 0.0006 0.5017 0.4818; 0.1619 0.7575 0.4890; 0.0013 0.6679 0.7237; 0.1704 0.9215 0.7149; 0.3349 0.0013 0.9699; 0.4991 0.2481 0.9629; 0.3349 0.1646 0.2309; 0.4995 0.4068 0.2132; 0.5026 0.2452 0.4820; 0.3361 0.1652 0.7152; 0.3359 0.4988 0.9618; 0.4944 0.7574 0.9515; 0.4981 0.9285 0.2221; 0.4990 0.7603 0.4935; 0.5000 0.9241 0.7236; 0.8321 0.2403 0.9648; 0.6620 0.1598 0.2127; 0.6652 0.9987 0.4723; 0.8315 0.2413 0.4811; 0.6621 0.1625 0.7315; 0.8343 0.4133 0.7254; 0.6618 0.4977 0.9533; 0.8380 0.7555 0.9643; 0.8327 0.9237 0.2135; 0.6667 0.4986 0.4928; 0.8370 0.7552 0.4820; 0.6667 0.6690 0.7258; 0.8304 0.9218 0.7316", "Li": "0.3348 0.0016 0.4753; 0.5012 0.4105 0.7325; 0.3309 0.6695 0.7140; 0.6645 0.9983 0.9726", "In": "0.3274 0.6708 0.2187; 0.3365 0.4946 0.4900; 0.8357 0.4112 0.2211; 0.6672 0.6715 0.2210", "O": "0.0004 0.0000 0.2199; 0.1655 0.2480 0.2201; 0.9991 0.1654 0.4716; 0.1594 0.4126 0.4664; 0.9994 0.9999 0.7207; 0.1656 0.2492 0.7210; 0.0011 0.1660 0.9693; 0.1672 0.4165 0.9747; 0.0063 0.5043 0.2198; 0.1575 0.7581 0.2203; 0.9994 0.6655 0.4713; 0.1659 0.9189 0.4717; 0.9990 0.4984 0.7224; 0.1652 0.7511 0.7198; 0.0006 0.6665 0.9696; 0.1668 0.9172 0.9695; 0.3316 0.0023 0.2122; 0.5004 0.2457 0.2192; 0.3337 0.1708 0.4708; 0.5096 0.4129 0.4618; 0.3332 0.0019 0.7283; 0.5010 0.2499 0.7211; 0.3333 0.1690 0.9703; 0.4992 0.4175 0.9784; 0.3327 0.4947 0.2233; 0.4978 0.7600 0.2199; 0.3324 0.6708 0.4659; 0.4982 0.9190 0.4708; 0.3287 0.4982 0.7198; 0.5021 0.7489 0.7207; 0.3316 0.6654 0.9818; 0.5002 0.9173 0.9695; 0.6675 0.9980 0.2280; 0.8342 0.2396 0.2196; 0.6676 0.1665 0.4680; 0.8346 0.4149 0.4655; 0.6678 0.0005 0.7119; 0.8337 0.2500 0.7215; 0.6658 0.1675 0.9712; 0.8346 0.4158 0.9767; 0.6620 0.4978 0.2192; 0.8408 0.7550 0.2198; 0.6669 0.6664 0.4648; 0.8344 0.9162 0.4698; 0.6731 0.5023 0.7228; 0.8329 0.7497 0.7211; 0.6667 0.6669 0.9762; 0.8349 0.9172 0.9702"}}, "run_times": ["one route's r²SCAN+rVV10 relaxations and elastic bands in our DFT code, with starts and steps from PET-MAD (96 atoms): 419 s on 8 vCPUs (AMD EPYC).", "a search for paths with PET-MAD, and its r²SCAN+rVV10 saddles in our DFT code, 2 runs (96 atoms): 2,312 to 3,452 s each on 16 vCPUs (AMD EPYC).", "r²SCAN+rVV10 single points in our DFT code, with a search for lower electronic states and Bader charges (96 atoms): 1,186 s on 8 vCPUs (AMD EPYC).", "the phases, bands and saddle relaxed again in r²SCAN, in our DFT code, with steps from PET-MAD (96 atoms): 447 s on 8 vCPUs (Intel Xeon).", "r²SCAN single points in our DFT code, with a search for lower electronic states (96 atoms): 90 s on 8 vCPUs (AMD EPYC).", "the phases, bands and saddle relaxed again in PBEsol, in our DFT code, with steps from PET-MAD (96 atoms): 525 s on 8 vCPUs (Intel Xeon).", "PBEsol single points in our DFT code, with a search for lower electronic states (96 atoms): 419 s on 8 vCPUs (AMD EPYC).", "the phases, bands and saddle relaxed again in LDA, in our DFT code, with steps from PET-MAD (96 atoms): 469 s on 8 vCPUs (Intel Xeon).", "LDA single points in our DFT code, with a search for lower electronic states (96 atoms): 374 s on 8 vCPUs (AMD EPYC).", "HSE06 single points in our DFT code, with a search for lower electronic states (96 atoms): 105 s on one H100.", "r²SCAN+rVV10 single points in our DFT code, with a search for lower electronic states and Berry phases (96 atoms): 450 s on 8 vCPUs (Intel Xeon).", "r²SCAN single points in our DFT code, with a search for lower electronic states and Berry phases (96 atoms): 485 s on 8 vCPUs (Intel Xeon).", "PBEsol single points in our DFT code, with a search for lower electronic states and Berry phases (96 atoms): 127 s on 8 vCPUs (AMD EPYC).", "LDA single points in our DFT code, with a search for lower electronic states and Berry phases (96 atoms): 104 s on 8 vCPUs (AMD EPYC)."]}